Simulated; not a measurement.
{"formula": "Ra2NdPtO6", "space_group": "Fm-3m", "property": "relaxed structure and formation energy", "method": {"name": "r²SCAN", "program": "our DFT code", "known_error": "On compounds of trivalent lanthanides with 4f in the core in our tests, it missed measured volumes by 1.5% and five formation enthalpies by 0.1 eV per atom on average."}, "notes": ["DFT took every step of the relaxation. No distortion of lower symmetry was looked for, except any that an order of spins or orbitals brings, so the crystal may be unstable against one.", "The hull is built from a list of measured and predicted phases of these elements, in the same method. Most of those were relaxed by a learned potential and then loosely by DFT, which in a few left the potential's cell as it was.", "The states at the Fermi level are averaged over about 0.1 eV.", "The formation energy is relative to bcc Ra, double hcp Nd, fcc Pt and O₂ molecules.", "Our list of phases has no other structure of this formula, so none was compared.", "Nearly all the compounds of Ra from which the hull is built are copies of like elements' compounds, so a missing competing phase is likelier than usual.", "Nd is calculated as trivalent, with its 4f electrons held in the core, so their moment and levels are left out. Its PAW file is pslibrary's, regenerated with an added f projector that was set by agreement with VASP.", "Holding 4f in the core leaves false steps in formation energy from one lanthanide to the next. In our tests against measurement, and relative to La₂O₃, the sesquioxides in plain r²SCAN are bound too weakly by 0.4 eV for each Pr, 0.25 for Nd and 0.1 for Sm, and too strongly by up to 0.1 for Tb to Er and 0.2 for Tm. Gd's and Lu's, with 4f in the valence, are 0.15 and 0.2 too weak on that scale. The steps are smaller in alloys. The energy above the hull mostly cancels these steps. A frozen 4f shell overstates the lanthanides' contraction.", "Radium has no stable isotope, so this crystal is radioactive.", "Without a U, r²SCAN can turn an insulating oxide or halide with moments into a metal.", "The calculation leaves out spin–orbit coupling, which is strong on Pt, and can change or remove the moments, and with them the order and any gap.", "The runs with spin–orbit coupling and without it were VASP's, in r²SCAN, since our DFT code can't add it with our PAW files that hold 4f electrons in the core.", "r²SCAN can give a metal moments that are too large, or that the real one lacks, and can choose the wrong order."], "caution": "Some of these results are doubtful; see the notes after them.", "values": {"formation_energy_eV_per_atom": -2.357, "energy_above_hull_meV_per_atom": 0, "band_gap_eV": 0.0, "states_at_fermi_level_per_eV_per_atom": 0.57, "unenhanced_sommerfeld_coefficient_mJ_per_K2_per_mol_of_atoms": 1.35, "density_g_per_cm3": 9.26, "volume_Å3_per_atom": 15.91, "magnetic_order_without_4f_moments": "ferromagnetic", "kind_of_order_is_decided_in_this_method": true, "net_moment_without_4f_moments_μB_per_formula_unit": 1.0, "dimensions_of_bonding": 3, "is_polar": false, "nearest_neighbours_Å": {"Pt–O": 1.99, "Nd–O": 2.31, "Ra–O": 3.05}, "neighbours": {"Ra": "12 O at 3.05 Å [RaO₁₂ cuboctahedron]", "Nd": "6 O at 2.31 Å [NdO₆ octahedron]", "Pt": "6 O at 1.99 Å [PtO₆ octahedron]", "O": "1 Pt at 1.99 Å, 1 Nd at 2.31 Å and 4 Ra at 3.05 Å"}, "shortest_distances_of_other_pairs_Å": {"Ra–Nd": 3.72, "Ra–Pt": 3.72}, "lowest_mixture_of_other_formulas": [{"formula": "RaPtO3", "space_group": "P6_3mc", "share_of_atoms": 0.333, "formation_energy_eV_per_atom": -1.671, "structure_is_by_analogy": true}, {"formula": "Ra5Pt2O9", "space_group": "P321", "share_of_atoms": 0.267, "formation_energy_eV_per_atom": -2.054, "structure_is_by_analogy": true}, {"formula": "Nd2O3", "space_group": "Ia-3", "share_of_atoms": 0.25, "formation_energy_eV_per_atom": -3.616, "structure_is_from": "the Materials Project"}, {"formula": "RaO2", "space_group": "I4/mmm", "share_of_atoms": 0.15, "formation_energy_eV_per_atom": -1.966, "structure_is_by_analogy": true}], "energy_above_that_mixture_meV_per_atom": -54}, "structure": {"cell": {"a": 8.602}, "sites": [["Ra", "8c", 0.25, 0.25, 0.25], ["Nd", "4a", 0, 0, 0], ["Pt", "4b", 0.5, 0.5, 0.5], ["O", "24e", 0.269, 0, 0]], "relaxed_in": "r²SCAN", "before_relaxation": {"source": "a guess, made by putting other elements into another crystal's structure, with its cell estimated from like compounds, by learned potentials and a fit to DFT's volumes", "space_group": "Fm-3m", "cell": {"a": 8.642}, "sites": [["Ra", "8c", 0.25, 0.25, 0.25], ["Nd", "4a", 0, 0, 0], ["Pt", "4b", 0.5, 0.5, 0.5], ["O", "24e", 0.2679, 0, 0]]}}, "notes_on_the_results": {"notes": ["Through its 12 O, Ra shares faces with 6 Ra, 4 Nd and 4 Pt, and corners with 12 Ra. Through its 6 O, Nd shares faces with 8 Ra, and corners with 6 Pt. Through its 6 O, Pt shares faces with 8 Ra, and corners with 6 Nd.", "The relaxed crystal is itself among the listed phases, one built by analogy with a form of Ba₂CePtO₆.", "The Pt ions lie on a symmetry axis and, by a rough count from the net moment, may have their d level partly filled. Uniform strains that split it led to no clearly lower state, but no run started from a Jahn–Teller distortion that alternates from ion to ion. So r²SCAN could have missed a gap that needs such a distortion, or an order of the orbitals or charges.", "Its bands and formation energy have no values with spin–orbit coupling, since the run with it ended with other moments than the run without, which may or may not be the coupling's doing. Those runs have no gap, with the coupling or without it."]}, "run_times": {"relaxation_and_ground_state": ["Our DFT code, r²SCAN single point, 11 runs: from 11 s (10 atoms, 6×6×6 k-mesh, light settings) to 89 s (20 atoms, 108 k-points, spin-polarised, light settings) on 4 vCPUs (Intel Xeon), summing to 5.9 min.", "Our DFT code, r²SCAN single point, 4 runs (spin-polarised): from 27 s (20 atoms, 108 k-points, light settings) to 85 s (40 atoms, 128 k-points) on 16 vCPUs (Intel Xeon), summing to 3.2 min.", "Our DFT code, r²SCAN relaxation (10 atoms, 6×6×6 k-mesh, spin-polarised, 5 steps): 15 s on 16 vCPUs (Intel Xeon).", "Our DFT code, r²SCAN single point with band energies (10 atoms, 8×8×8 k-mesh, bands at 68 k-points, spin-polarised): 9 s on 16 vCPUs (AMD EPYC).", "Our DFT code, r²SCAN single point with band energies (10 atoms, 8×8×8 k-mesh, bands at 12 k-points, spin-polarised): 51 s on 4 vCPUs (Intel Xeon)."]}}